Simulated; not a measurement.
{"formula": "La2Mg16Rh", "space_group": "R3m", "property": "Bader charges", "method": {"name": "r²SCAN, with Bader's analysis of the density", "program": "our DFT code", "known_error": "In our tests on over 100 crystals, our DFT code's and VASP's mean charges of an element differed by 0.01 e in the median, and by about 0.3 e at most, in perchlorates, where our DFT code's match a calculation with all the electrons."}, "notes": ["Sites are numbered by element in the order of the structure's list, and are given only where an element's atoms differ by 0.05 e or more.", "A Bader charge is not an oxidation state: in a salt it's usually smaller, and in an alloy it also counts how the atoms share the space.", "Our own script averages the atoms' charges, and gives any maximum of the density on a bond between two like atoms of a non-metal or metalloid to those atoms.", "Electrons between the atoms, as in an electride, count as an atom's unless the density has a maximum there."], "caution": "Some of these results are doubtful; see the notes after them.", "values": {"mean_charges_e": {"La": 1.18, "Mg": null, "Rh": -3.52}, "charges_of_unlike_sites_e": {"La1": 1.21, "La2": 1.15}, "mean_basin_volumes_Å3": {"La": 30.0, "Mg": 14.3, "Rh": 47.0}, "electrons_outside_the_atoms_per_formula_unit": null}, "structure": {"cell": {"a": 10.249, "c": 14.94}, "sites": [["La", "3a", 0, 0, 0], ["La", "3a", 0, 0, 0.3501], ["Mg", "3a", 0, 0, 0.6117], ["Mg", "9b", 0.1645, 0.8355, 0.1697], ["Mg", "9b", 0.1638, 0.8362, 0.863], ["Mg", "9b", 0.1742, 0.8258, 0.5166], ["Mg", "18c", 0.0392, 0.3725, 0.3519], ["Rh", "3a", 0, 0, 0.8008]], "relaxed_in": "r²SCAN", "starting_structure": "a calculated one from the Alexandria database"}, "ground_state": {"method": "r²SCAN", "program": "our DFT code", "energy_above_hull_meV_per_atom": 63, "magnetic_order": "none"}, "notes_on_the_results": {"notes": ["The density has maxima away from the nuclei, whose 12.04 electrons per formula unit belong to no atom.", "Some are so faint that a small change of the density could remove them. Mg has +0.83 e with them and about +0.23 without, so its charge is not settled.", "The basins leave out 26% of the cell, where the density is under 0.001 electrons per bohr³ or belongs to no atom."]}, "run_times": {"this_property": ["Our DFT code, r²SCAN single point with Bader charges (19 atoms, 200 k-points): 50 s on 16 vCPUs (AMD EPYC)."]}}